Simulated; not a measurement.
{"material": "amorphous SiO₂/largely crystalline HfO₂ with an oxide layer of 75% Sm and 25% Zr", "family": "dipole layers between amorphous silica and largely crystalline hafnia", "design": {"dopant": "Zr", "codopant": "Sm", "share": 75}, "added_cations_1e14_per_cm2": {"Sm": 5.44, "Zr": 1.81}, "method": "Learned potentials made this structure. NEP89 quenched the two films, and PET-MAD relaxed them, and then, with every mass set to 25 u, melted the middle of the stack at 5000 K, held it at 3200 K for 4.5 ps, cooled it to 1400 K in 9 ps and then to 100 K, and relaxed it. r²SCAN in our DFT code at 500 eV (PAW, Γ point, dipole correction) then relaxed it for up to 12 steps, towards 0.12 eV/Å. Atoms tagged 0 stayed where the potentials put them, and those tagged 2 moved as one body. The undoped stacks' and crystalline oxides' values were calculated beforehand in our DFT code, with the same PAW files. A threshold shift is the vacuum step of a blank, which is the same stack with a layer of HfO₂, less this stack's. The learned potential is poor for open 4f shells, so it melted Y in place of Sm, and only the DFT relaxation tells the two apart. There Sm is trivalent, with its 4f electrons held in the core, so their levels are left out of the gap.", "check_against_measurements": "This method missed its check: for six elements, differences between mean shifts were 0.32 V off, where 0.25 was allowed and predicting no change gives 0.44. That supports a large change's direction, and not its size. The other quantities are unchecked. No measured shift was compared for Sm. No measured shift was compared for Zr.", "limits": "There is no silicon channel, gate metal or fixed charge, and the layer was put at the interface by hand. The potentials have no explicit long-range electrostatics. PET-MAD's energies favour large dipoles more than r²SCAN's do, so it probably exaggerates differences between layers. The slab's free faces can set its gap. The melt's height is fixed by an assumed volume for each oxide, which the added thickness mostly repeats.", "note": "This is one small glass. Its step scatters from glass to glass by 0.6 to 1.2 V, depending on the layer, so only the mean of many is a prediction. A state's shares are as our DFT code divides it among the atoms, and another division would give other shares.", "caution": "Some of these results are doubtful; see the notes after them.", "zero_of_the_shifts": "The blank only adds HfO₂ to HfO₂, which should shift nothing, yet its vacuum step lies 0.26 ± 0.05 V from that of the stack with no layer, for an unknown cause. So the zero of these shifts is unsure by about that much, and those from the blank were mostly more negative than the measured ones.", "threshold_shift_of_all_cells_V": {"mean": -0.406, "standard_error": 0.067, "cells": 128, "mean_from_the_stack_with_no_layer": -0.142}, "r2SCAN": {"vacuum_step_hafnia_less_silica_eV": -1.279, "slab_gap_eV": 4.52, "highest_filled_state_shares": {"O": 0.95, "Si": 0.0, "Hf": 0.04, "Sm": 0.0, "Zr": 0.0}, "lowest_empty_state_shares": {"O": 0.4, "Si": 0.0, "Hf": 0.56, "Sm": 0.01, "Zr": 0.03}, "threshold_shift_V": -0.579, "largest_force_left_eV_per_angstrom": 0.842, "dopants": {"Sm": {"effective_coordination_number": 5.41, "oxygen_bond_angstrom": 2.347, "share_of_its_oxygens_on_Si": 0.5, "share_of_its_oxygens_on_Hf": 0.5}, "Zr": {"effective_coordination_number": 5.53, "oxygen_bond_angstrom": 2.075, "share_of_its_oxygens_on_Si": 0.18, "share_of_its_oxygens_on_Hf": 0.64}}, "Si_O_Si_bridges": 42, "oxygens_on_one_Si": 12, "O_O_bonds": 0}, "structure_from_the_learned_potentials": {"cell_angstrom": [10.5, 10.5, 29.0], "elements": "O O Si O Si O O O O O Si Si O O O O O O O Si O O Si O O O O O Si O O O O Si O Si O Si O O Si O O O Si O O O Si O Si Si Si Si Si O O O O O O O O O Si Si Si Si O Si O Si Hf O O O Hf Hf O O O O O O Hf Hf O O O O O O O O O O O O O O O Hf Hf O O Hf Hf O O Hf Hf O O O Hf O O Hf Hf Hf O Hf O O O O O Hf O O Hf Hf O Hf O O O O Hf Hf O O Hf Hf Sm O O O O Zr O Sm Sm O Sm Zr O O O Sm Sm O O O O", "tags": "000100110111100000111011001101010000010101100100101111111100111110000000112212212121222121111221222222112111122221221122112121122211211112121112111111111111111111111", "positions_angstrom": [[3.497, 2.172, 6.317], [4.709, 10.22, 8.644], [0.591, 2.062, 8.679], [7.342, 2.498, 9.356], [2.102, 1.363, 6.327], [1.678, 7.81, 5.219], [0.891, 2.175, 10.265], [3.197, 3.379, 11.09], [9.574, 1.588, 8.335], [8.724, 0.458, 10.512], [6.997, 4.014, 9.777], [9.321, 5.277, 11.576], [5.757, 4.097, 10.827], [1.025, 2.388, 5.662], [9.637, 4.157, 6.41], [4.038, 8.484, 5.871], [7.383, 0.137, 8.286], [5.687, 0.768, 6.477], [4.682, 8.06, 11.031], [4.26, 4.597, 11.213], [10.072, 6.27, 10.528], [10.448, 8.305, 8.952], [4.65, 1.018, 9.643], [8.327, 4.434, 10.588], [1.365, 6.654, 7.6], [8.922, 6.267, 8.03], [7.928, 7.686, 10.006], [2.36, 7.929, 9.895], [2.509, 8.99, 5.977], [10.209, 0.46, 12.714], [2.26, 10.498, 5.452], [5.5, 1.097, 11.055], [4.19, 7.248, 8.248], [8.236, 1.189, 9.154], [9.948, 6.637, 5.684], [6.011, 10.142, 7.618], [7.526, 5.428, 5.99], [3.865, 7.274, 9.844], [5.747, 3.474, 6.392], [3.136, 0.896, 10.179], [4.978, 2.168, 6.931], [8.312, 6.062, 12.612], [10.41, 4.38, 12.426], [4.911, 2.234, 8.574], [9.001, 5.64, 6.539], [8.301, 9.206, 12.564], [5.216, 6.1, 6.352], [1.629, 1.094, 7.875], [0.362, 4.039, 14.003], [0.963, 3.523, 8.039], [6.01, 1.024, 12.665], [9.296, 7.166, 9.358], [5.795, 2.843, 15.212], [2.33, 2.053, 10.976], [8.732, 0.169, 12.111], [3.788, 5.698, 10.151], [4.246, 5.261, 12.668], [1.805, 4.627, 14.478], [6.573, 4.87, 8.445], [2.074, 9.091, 7.53], [7.106, 2.368, 16.039], [7.611, 1.21, 12.692], [0.642, 2.38, 14.225], [5.472, 2.113, 13.748], [1.008, 0.999, 13.482], [6.244, 4.941, 6.838], [4.938, 7.596, 6.88], [1.471, 7.997, 8.525], [6.199, 8.6, 7.152], [1.042, 6.544, 6.001], [1.518, 5.007, 5.717], [0.704, 3.779, 6.436], [9.51, 9.044, 19.736], [4.482, 2.676, 19.243], [6.108, 6.493, 21.966], [9.608, 3.97, 21.776], [6.11, 3.887, 19.662], [7.858, 5.378, 22.258], [7.854, 9.257, 23.712], [7.837, 10.301, 20.195], [6.108, 3.969, 21.774], [7.897, 5.061, 20.116], [2.607, 6.492, 21.967], [6.149, 0.318, 18.13], [4.357, 5.379, 22.258], [0.856, 0.13, 22.244], [7.861, 6.818, 23.778], [7.607, 2.647, 19.143], [9.607, 1.25, 21.958], [0.797, 10.387, 20.043], [7.721, 7.854, 19.67], [0.801, 2.598, 19.79], [2.398, 2.263, 17.825], [4.355, 9.258, 23.716], [4.358, 6.817, 23.781], [9.617, 5.179, 18.161], [6.105, 9.221, 21.762], [4.356, 4.004, 23.727], [9.608, 6.495, 21.956], [4.355, 1.562, 23.772], [9.608, 9.224, 21.76], [6.108, 7.968, 23.348], [2.277, 9.377, 15.973], [2.635, 7.522, 18.175], [2.607, 9.219, 21.762], [7.931, 6.447, 18.258], [9.512, 3.666, 19.493], [9.428, 10.291, 18.142], [4.449, 7.891, 19.912], [0.856, 5.378, 22.257], [9.608, 7.966, 23.343], [0.858, 4.004, 23.729], [0.857, 1.562, 23.775], [5.917, 4.438, 14.859], [2.607, 7.967, 23.349], [2.606, 1.245, 21.956], [6.199, 5.259, 18.156], [4.184, 0.994, 17.914], [9.607, 2.711, 23.356], [6.107, 2.711, 23.354], [4.299, 10.44, 19.955], [0.733, 1.024, 18.278], [7.856, 4.004, 23.73], [0.879, 5.127, 20.124], [2.606, 3.968, 21.773], [4.302, 5.134, 20.053], [1.036, 7.889, 16.1], [4.356, 0.129, 22.242], [0.852, 6.817, 23.778], [6.107, 1.245, 21.96], [7.92, 1.236, 17.478], [2.553, 3.632, 19.631], [7.857, 1.562, 23.776], [2.66, 8.937, 19.702], [9.725, 7.685, 18.172], [8.012, 7.108, 16.3], [0.882, 7.852, 20.002], [0.856, 9.257, 23.714], [0.867, 6.452, 18.562], [7.857, 0.132, 22.243], [0.73, 0.111, 16.375], [2.393, 4.952, 18.12], [6.1, 9.233, 19.587], [2.607, 2.711, 23.352], [3.489, 9.407, 12.608], [2.212, 1.329, 12.408], [9.699, 2.32, 17.834], [5.834, 7.959, 17.796], [5.451, 10.061, 13.149], [4.407, 6.473, 18.361], [4.52, 2.525, 16.215], [9.624, 8.903, 16.328], [6.078, 8.998, 15.792], [9.646, 4.507, 14.922], [2.772, 3.902, 16.248], [4.409, 6.247, 14.379], [4.248, 10.148, 16.261], [4.025, 5.827, 16.287], [3.502, 8.092, 14.302], [7.823, 5.57, 14.74], [6.954, 7.774, 11.89], [1.847, 10.23, 14.107], [6.149, 7.215, 14.175], [2.529, 10.191, 18.077], [7.826, 10.189, 16.039]]}, "structure_after_r2SCAN": {"cell_angstrom": [10.5, 10.5, 29.0], "elements": "O O Si O Si O O O O O Si Si O O O O O O O Si O O Si O O O O O Si O O O O Si O Si O Si O O Si O O O Si O O O Si O Si Si Si Si Si O O O O O O O O O Si Si Si Si O Si O Si Hf O O O Hf Hf O O O O O O Hf Hf O O O O O O O O O O O O O O O Hf Hf O O Hf Hf O O Hf Hf O O O Hf O O Hf Hf Hf O Hf O O O O O Hf O O Hf Hf O Hf O O O O Hf Hf O O Hf Hf Sm O O O O Zr O Sm Sm O Sm Zr O O O Sm Sm O O O O", "tags": "000100110111100000111011001101010000010101100100101111111100111110000000112212212121222121111221222222112111122221221122112121122211211112121112111111111111111111111", "positions_angstrom": [[3.497, 2.172, 6.317], [4.709, 10.22, 8.644], [0.591, 2.062, 8.679], [7.334, 2.489, 9.343], [2.102, 1.363, 6.327], [1.678, 7.81, 5.219], [0.81, 2.082, 10.266], [3.224, 3.177, 10.692], [9.574, 1.588, 8.335], [8.663, 0.454, 10.557], [6.946, 3.99, 9.758], [9.21, 5.323, 11.513], [5.697, 4.074, 10.792], [1.025, 2.388, 5.662], [9.637, 4.157, 6.41], [4.038, 8.484, 5.871], [7.383, 0.137, 8.286], [5.687, 0.768, 6.477], [4.66, 7.868, 10.967], [4.135, 4.474, 10.965], [10.005, 6.325, 10.517], [10.448, 8.305, 8.952], [4.553, 1.013, 9.604], [8.257, 4.471, 10.526], [1.365, 6.654, 7.6], [8.922, 6.267, 8.03], [7.93, 7.811, 9.937], [2.345, 7.886, 9.908], [2.509, 8.99, 5.977], [10.018, 0.996, 12.811], [2.26, 10.498, 5.452], [5.464, 1.076, 10.933], [4.19, 7.248, 8.248], [8.236, 1.189, 9.154], [9.948, 6.637, 5.684], [6.011, 10.142, 7.618], [7.526, 5.428, 5.99], [3.823, 7.143, 9.797], [5.747, 3.474, 6.392], [3.066, 0.728, 10.244], [4.978, 2.168, 6.931], [8.203, 6.087, 12.556], [10.302, 4.348, 12.234], [4.911, 2.234, 8.574], [9.001, 5.64, 6.539], [8.473, 9.361, 12.846], [5.216, 6.1, 6.352], [1.629, 1.094, 7.875], [0.277, 4.25, 13.805], [0.963, 3.523, 8.039], [5.854, 0.978, 12.524], [9.27, 7.207, 9.328], [5.377, 2.884, 14.865], [2.25, 1.968, 10.955], [8.682, 0.339, 12.189], [3.699, 5.544, 9.858], [3.78, 5.096, 12.358], [1.626, 5.103, 14.092], [6.573, 4.87, 8.445], [2.074, 9.091, 7.53], [6.814, 2.752, 15.577], [7.421, 1.261, 12.654], [0.853, 2.684, 14.272], [5.134, 2.069, 13.459], [0.902, 1.157, 13.618], [6.244, 4.941, 6.838], [4.938, 7.596, 6.88], [1.471, 7.997, 8.525], [6.199, 8.6, 7.152], [1.042, 6.544, 6.001], [1.518, 5.007, 5.717], [0.704, 3.779, 6.436], [8.95, 9.375, 19.127], [3.879, 2.996, 18.697], [5.49, 6.824, 21.375], [8.99, 4.301, 21.185], [5.523, 4.139, 19.098], [7.24, 5.709, 21.667], [7.236, 9.588, 23.12], [7.299, 10.679, 19.547], [5.49, 4.3, 21.183], [7.31, 5.412, 19.535], [1.99, 6.824, 21.376], [5.56, 0.597, 17.71], [3.739, 5.71, 21.667], [0.238, 0.462, 21.652], [7.243, 7.149, 23.187], [7.031, 2.955, 18.626], [8.989, 1.581, 21.367], [0.158, 10.719, 19.487], [7.18, 8.188, 19.304], [0.212, 2.89, 19.229], [1.853, 2.532, 17.332], [3.737, 9.589, 23.124], [3.74, 7.148, 23.19], [8.974, 5.512, 17.499], [5.487, 9.552, 21.171], [3.738, 4.335, 23.136], [8.99, 6.827, 21.365], [3.737, 1.893, 23.181], [8.99, 9.555, 21.169], [5.49, 8.299, 22.757], [1.83, 9.355, 15.683], [2.2, 7.958, 17.447], [1.99, 9.55, 21.17], [7.279, 6.825, 17.817], [8.975, 4.063, 18.902], [8.95, 10.596, 17.469], [3.836, 8.192, 19.392], [0.238, 5.709, 21.666], [8.99, 8.297, 22.752], [0.24, 4.336, 23.138], [0.239, 1.893, 23.183], [5.171, 4.457, 14.557], [1.99, 8.298, 22.758], [1.989, 1.576, 21.365], [5.615, 5.489, 17.613], [3.605, 1.188, 17.503], [8.99, 3.043, 22.765], [5.489, 3.042, 22.763], [3.67, 10.732, 19.426], [0.154, 1.364, 17.72], [7.238, 4.335, 23.139], [0.226, 5.421, 19.463], [1.988, 4.3, 21.182], [3.694, 5.433, 19.516], [0.377, 7.895, 15.816], [3.738, 0.46, 21.651], [0.235, 7.148, 23.187], [5.489, 1.576, 21.369], [7.372, 1.452, 17.098], [1.899, 3.996, 19.07], [7.239, 1.893, 23.185], [2.075, 9.208, 19.144], [8.987, 8.034, 17.58], [7.397, 7.308, 15.761], [0.316, 8.148, 19.213], [0.238, 9.588, 23.123], [0.232, 6.845, 17.665], [7.239, 0.463, 21.652], [0.295, 0.343, 15.644], [1.856, 5.31, 17.542], [5.551, 9.496, 19.075], [1.989, 3.042, 22.761], [3.206, 9.438, 12.199], [2.107, 1.499, 12.459], [9.115, 2.632, 17.32], [5.44, 8.125, 17.444], [5.346, 9.975, 12.931], [3.84, 6.722, 17.879], [4.193, 2.415, 15.88], [9.003, 9.204, 15.494], [5.513, 8.982, 15.267], [9.53, 4.618, 14.708], [2.57, 4.061, 15.796], [3.965, 6.273, 13.933], [3.694, 10.146, 15.982], [3.665, 6.168, 15.891], [3.198, 8.192, 14.013], [7.449, 5.367, 14.669], [6.915, 7.949, 11.868], [1.609, 10.139, 13.753], [5.747, 7.094, 13.702], [1.841, 10.486, 17.574], [7.127, 10.464, 15.6]]}, "notes_on_the_results": {"known_limit": "Where our DFT code holds a lanthanide's 4f shell in the core, it uses pslibrary's PAW files with an added f projector. That projector was set by agreement with VASP, so a repeat in VASP isn't wholly independent. "}, "run_times": ["melt and quench of 2 cells with the learned potential PET-MAD, 64 runs (165 atoms): 2,221 to 6,675 s each on 4 vCPUs (AMD EPYC, Intel Xeon).", "r²SCAN relaxation in our DFT code, 128 runs (165 atoms): 161 to 1,222 s each on 16 vCPUs (AMD EPYC, Intel Xeon).", "HSE06 single point in our DFT code, 4 runs (165 atoms): 526 to 1,057 s each on 16 vCPUs (AMD EPYC, Intel Xeon)."]}